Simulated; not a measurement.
{"material": "Rh₂Sb on GaN(000-1)", "family": "contacts to nitride semiconductors", "design": {"semiconductor": "GaN", "face": "(000-1)", "contact": "Rh2Sb"}, "name": "Rh₂Sb on GaN(000-1)", "semiconductor": "GaN", "semiconductor_face": "(000-1)", "contact": "Rh2Sb", "contact_structure": "relaxed from COD 7222905", "contact_space_group": "Pnma", "spin": "none, so any magnetic order is left out", "terminating_element": null, "segregated_element": null, "method": "Periodic cells of alternating semiconductor and contact, each with two interfaces and its own orientation of the contact, which takes the strain. The learned potential PET-MAD chose each cell's endings and arrangement. Our DFT code then relaxed all but the semiconductor's middle in r²SCAN (PAW, 480 eV). A barrier joins r²SCAN's Fermi level to the bulk's HSE06 band edges through the electrostatic potential in that middle, with spin–orbit coupling in the valence edge. It is the named face's, and the interface energy is the mean of that face's and the opposite one's. The interface energy is against the bulk semiconductor and the strained contact, whose strain energy is the learned potential's, at the chemical potentials given, and against the pure element for any added atoms. A relaxation has settled once its forces are under 0.12 eV/Å and the next step promises under 0.03 eV, or once they are under 0.35 eV/Å and two steps have gained under 0.03 eV.", "check_against_measurements": {"summary": "This method failed its comparison with measurements on such contacts. Against published electron barriers of 13 contacts on GaN and AlN, it was 1.16 eV off (root mean square), though studies of n-type and p-type layers differ by more than that among themselves. Within one study, the difference between two contacts was 1.00 eV off, which is worse than the 0.42 eV of predicting none. AlGaN₂, BN, most compounds and interface energies are unchecked. That comparison came before the search was made to favour stoichiometric faces, and a rerun of most of its cases was still worse than predicting none. The calculated gaps of GaN and AlN are 3.15 and 5.61 eV, against a measured 3.43 (Liu et al., MRS Proceedings) and 6.02 (Physical Review B 82, 075208, 2010). So these values are this method's, and aren't known to be a real contact's.", "properties": {}}, "notes": ["on this polar face the barrier is rough, as the potential's slope in the semiconductor's middle is followed in a straight line to the face", "every interface is clean and at 0 K; the search lets the outer 3 to 4 Å of each crystal mix, which for a reactive metal can take up most or all of the contact, as that may be only 11 Å thick", "the search is short and can miss the lowest arrangement, and the barriers have no image lowering or band bending", "the k-mesh is shifted to leave out the zone's centre, so states at a band's very edge aren't sampled; a negative barrier means that the Fermi level lies in the band, and its size is rough", "VASP supplied the band edges' small steps from the k-mesh to the true extrema, and the spin–orbit shift", "the search could add or remove outer atoms, so the element that meets the contact needn't be the one that usually ends this face"], "electron_barrier_eV": 0.54, "hole_barrier_eV": 2.61, "hse06_band_gap_eV": 3.15, "interface_energy_J_per_m2": 1.28, "values_are": "means over the cells", "cells_without_a_result": 0, "barrier_standard_error_eV": 0.24, "barrier_standard_error_is": "from these cells' scatter", "chemical_potentials_against_the_elements_eV": {"Ga": -0.65, "N": -0.65, "Rh": -0.28, "Sb": -0.55}, "cells": [{"contact_face": "(001)", "contact_strains_percent": [1.9, -4.8], "area_angstrom2": 70.4, "formula": "Ga80N71Rh50Sb24", "electron_barrier_eV": 0.3, "hole_barrier_eV": 2.85, "interface_energy_J_per_m2": 1.34, "rough_electron_barrier_at_the_opposite_face_eV": 1.31, "k_mesh": [6, 2, 1], "largest_force_eV_per_angstrom": 0.065, "relaxation_settled": true, "thickest_mixed_layer_angstrom": 0.0, "contact_atoms": 74, "contact_atoms_over_3.6_angstrom_from_the_semiconductors": 54, "structure_from_the_learned_potential": {"lattice_angstrom": [[4.783, 2.761, 0.0], [-6.377, 11.045, 0.0], [4.196, -4.44, 42.478]], "species": ["Sb", "Sb", "Sb", "Rh", "Rh", "Rh", "Rh", "Rh", "Rh", "Sb", "Sb", "Sb", "Rh", "Rh", "Rh", "Ga", "Ga", "Ga", "Ga", "Ga", "Ga", "Ga", "Ga", "N", "N", "N", "N", "N", "N", "N", "Ga", "Ga", "Ga", "Ga", "Ga", "Ga", "Ga", "N", "N", "N", "N", "Ga", "N", "N", "N", "N", "Ga", "Ga", "Ga", "Ga", "Ga", "Ga", "Ga", "Ga", "N", "N", "N", "N", "N", "N", "N", "N", "Ga", "Ga", "Ga", "Ga", "Ga", "Ga", "Ga", "Ga", "N", "N", "N", "N", "N", "N", "N", "N", "Ga", "Ga", "Ga", "Ga", "Ga", "Ga", "Ga", "Ga", "N", "N", "N", "N", "N", "N", "N", "N", "Ga", "Ga", "Ga", "Ga", "Ga", "Ga", "Ga", "Ga", "N", "N", "N", "N", "N", "N", "N", "N", "Ga", "Ga", "Ga", "Ga", "Ga", "Ga", "Ga", "Ga", "N", "N", "N", "N", "N", "N", "N", "N", "Ga", "Ga", "Ga", "Ga", "Ga", "Ga", "Ga", "Ga", "N", "N", "N", "N", "N", "N", "N", "N", "Ga", "Ga", "Ga", "Ga", "Ga", "Ga", "Ga", "Ga", "N", "N", "N", "N", "N", "N", "N", "N", "Ga", "Ga", "Ga", "Ga", "Ga", "Ga", "Ga", "Ga", "Rh", "Rh", "Rh", "Rh", "Rh", "Rh", "Rh", "Sb", "Sb", "Sb", "Rh", "Rh", "Rh", "Rh", "Sb", "Sb", "Sb", "Rh", "Rh", "Rh", "Rh", "Rh", "Rh", "Sb", "Sb", "Sb", "Rh", "Rh", "Rh", "Rh", "Rh", "Rh", "Sb", "Sb", "Sb", "Rh", "Rh", "Rh", "Rh", "Rh", "Rh", "Sb", "Sb", "Sb", "Rh", "Rh", "Rh", "Rh", "Rh", "Rh", "Sb", "Sb", "Sb", "Rh", "Rh", "Rh", "Rh", "Rh", "Rh"], "cartesian_positions_angstrom": [[-0.512, 2.103, -15.072], [-4.77, 9.489, -15.068], [-2.611, 5.815, -14.916], [-2.16, 10.998, -14.755], [2.1, 3.609, -14.755], [-0.043, 7.298, -14.699], [-4.244, 7.34, -13.495], [-2.107, 3.638, -13.497], [-6.409, 10.987, -13.524], [-1.676, 8.831, -13.306], [0.466, 5.114, -13.311], [-3.826, 12.473, -13.252], [0.299, 2.597, -12.676], [-3.937, 9.94, -12.668], [-1.671, 6.364, -12.364], [0.017, 0.001, -10.929], [3.156, 5.544, -10.889], [1.48, 8.212, -10.862], [0.001, 10.982, -10.882], [-1.614, 8.064, -10.479], [-0.155, 5.584, -10.512], [1.564, 2.763, -10.559], [-3.195, 10.998, -10.558], [3.184, 3.694, -10.13], [-1.581, 11.94, -10.129], [-0.028, 9.148, -10.076], [1.551, 6.438, -10.078], [-3.189, 9.099, -10.004], [-0.073, 3.717, -10.0], [1.566, 0.893, -10.006], [0.011, 9.206, -8.108], [1.607, 6.447, -8.111], [3.198, 3.684, -8.15], [-1.585, 11.966, -8.15], [-3.2, 9.187, -8.05], [-0.016, 3.677, -8.049], [1.575, 0.905, -8.069], [-1.582, 8.286, -7.446], [0.01, 5.53, -7.45], [1.607, 8.289, -7.478], [-3.181, 11.041, -7.475], [-1.578, 6.451, -8.108], [-0.015, 11.034, -7.464], [1.599, 2.763, -7.474], [3.176, 5.51, -7.464], [4.764, 2.746, -7.471], [-4.79, 8.282, -5.506], [-3.185, 11.048, -5.512], [-3.185, 5.523, -5.505], [-1.589, 8.284, -5.488], [-1.598, 2.754, -5.506], [0.005, 5.525, -5.49], [-0.008, -0.006, -5.513], [1.6, 2.761, -5.512], [-1.596, 11.963, -4.871], [-4.787, 11.961, -4.882], [0.005, 9.203, -4.873], [-3.191, 9.203, -4.879], [1.597, 6.446, -4.874], [-1.594, 6.441, -4.872], [3.187, 3.679, -4.871], [-0.0, 3.678, -4.879], [-1.594, 11.965, -2.917], [-4.783, 11.965, -2.917], [0.0, 9.204, -2.917], [-3.188, 9.204, -2.917], [1.594, 6.443, -2.917], [-1.594, 6.443, -2.917], [3.188, 3.682, -2.917], [0.0, 3.682, -2.917], [-4.783, 8.284, -2.277], [-3.188, 11.045, -2.277], [-3.188, 5.522, -2.277], [-1.594, 8.284, -2.277], [-1.594, 2.761, -2.277], [0.0, 5.522, -2.277], [0.0, 0.0, -2.277], [1.594, 2.761, -2.277], [-4.783, 8.284, -0.32], [-3.188, 11.045, -0.32], [-3.188, 5.522, -0.32], [-1.594, 8.284, -0.32], [-1.594, 2.761, -0.32], [0.0, 5.522, -0.32], [0.0, 0.0, -0.32], [1.594, 2.761, -0.32], [-1.594, 11.965, 0.32], [-4.783, 11.965, 0.32], [0.0, 9.204, 0.32], [-3.188, 9.204, 0.32], [1.594, 6.443, 0.32], [-1.594, 6.443, 0.32], [3.188, 3.682, 0.32], [0.0, 3.682, 0.32], [-1.594, 11.965, 2.277], [-4.783, 11.965, 2.277], [0.0, 9.204, 2.277], [-3.188, 9.204, 2.277], [1.594, 6.443, 2.277], [-1.594, 6.443, 2.277], [3.188, 3.682, 2.277], [0.0, 3.682, 2.277], [-4.783, 8.284, 2.917], [-3.188, 11.045, 2.917], [-3.188, 5.522, 2.917], [-1.594, 8.284, 2.917], [-1.594, 2.761, 2.917], [0.0, 5.522, 2.917], [0.0, 0.0, 2.917], [1.594, 2.761, 2.917], [-4.783, 8.289, 4.862], [-3.193, 11.047, 4.864], [-3.189, 5.527, 4.858], [-1.596, 8.293, 4.861], [-1.592, 2.764, 4.859], [0.005, 5.527, 4.857], [0.003, 0.002, 4.86], [1.597, 2.758, 4.863], [-1.599, 11.968, 5.511], [-4.786, 11.964, 5.531], [-0.0, 9.209, 5.513], [-3.192, 9.208, 5.525], [1.598, 6.448, 5.511], [-1.592, 6.448, 5.5], [3.191, 3.682, 5.511], [0.003, 3.685, 5.506], [-1.592, 6.454, 7.428], [0.008, 3.685, 7.438], [-1.608, 11.969, 7.446], [3.198, 3.678, 7.445], [-0.001, 9.218, 7.45], [1.607, 6.455, 7.447], [-3.2, 9.212, 7.469], [-4.79, 11.958, 7.478], [0.001, 5.532, 8.087], [-1.594, 8.286, 8.102], [-1.582, 2.76, 8.095], [1.599, 2.769, 8.104], [-3.179, 5.541, 8.1], [-0.024, 11.054, 8.118], [-1.607, 13.793, 8.141], [-3.186, 11.049, 8.137], [0.013, 5.549, 10.003], [-1.584, 8.287, 10.024], [1.619, 2.783, 10.027], [-1.564, 2.748, 10.021], [-3.163, 5.566, 10.028], [-0.076, 11.068, 10.054], [-1.631, 13.755, 10.09], [-3.168, 11.058, 10.08], [1.623, 6.467, 10.614], [1.571, 0.917, 10.639], [-3.222, 9.189, 10.64], [0.008, 9.217, 10.673], [0.021, 3.691, 10.677], [3.191, 3.699, 10.752], [-1.57, 6.47, 10.748], [-1.623, 11.954, 10.88], [1.419, 0.994, 12.503], [-3.235, 8.941, 12.507], [1.723, 6.5, 12.508], [-0.019, 9.222, 12.591], [0.063, 3.901, 12.578], [-1.303, 6.425, 12.698], [3.136, 3.722, 12.727], [-1.799, 11.863, 13.037], [-1.794, 9.536, 14.222], [0.317, 7.481, 14.238], [1.512, 4.824, 14.252], [2.568, 1.93, 14.307], [-1.593, 4.503, 14.276], [0.158, 0.357, 14.424], [-4.133, 7.886, 14.528], [-4.057, 10.386, 15.446], [0.225, 2.883, 15.459], [-1.88, 6.861, 15.523], [-1.773, 11.732, 15.87], [-0.254, 5.199, 16.771], [-2.573, 8.88, 16.955], [1.695, 1.352, 16.974], [1.928, 6.475, 16.724], [-0.229, 9.993, 17.068], [3.843, 2.824, 17.095], [-5.03, 9.814, 18.061], [-0.809, 2.532, 17.875], [-2.83, 6.073, 17.882], [-2.605, 11.224, 18.641], [1.68, 3.851, 18.566], [-0.45, 7.574, 18.558], [1.558, 1.365, 19.531], [-0.547, 5.042, 19.367], [-2.673, 8.707, 19.513], [4.114, 2.822, 19.737], [1.991, 6.501, 19.616], [-0.131, 10.194, 19.72], [-4.33, 10.217, 20.864], [-0.103, 2.894, 20.827], [-2.182, 6.506, 20.819], [-1.765, 11.701, 21.147], [2.48, 4.361, 21.108], [0.384, 8.006, 21.094], [2.397, 1.858, 21.984], [0.284, 5.524, 21.913], [-1.821, 9.187, 21.963], [0.003, 0.462, 22.654], [-2.11, 4.132, 22.622], [-4.24, 7.829, 22.638], [-4.165, 10.343, 23.485], [0.104, 2.955, 23.46], [-2.018, 6.646, 23.435], [-1.94, 11.618, 23.769], [2.321, 4.244, 23.752], [0.209, 7.93, 23.733], [1.743, 1.469, 24.902], [-0.362, 5.148, 24.809], [-2.492, 8.833, 24.815], [3.961, 2.75, 25.173], [1.848, 6.425, 25.134], [-0.282, 10.107, 25.138], [-4.971, 9.864, 26.002], [-0.713, 2.499, 25.996], [-2.825, 6.184, 25.967], [-2.587, 11.244, 26.676], [1.673, 3.872, 26.676], [-0.435, 7.568, 26.663]]}, "structure_relaxed_in_r2scan": {"lattice_angstrom": [[4.783, 2.761, 0.0], [-6.377, 11.045, 0.0], [4.143, -4.506, 42.511]], "species": ["Sb", "Sb", "Sb", "Rh", "Rh", "Rh", "Rh", "Rh", "Rh", "Sb", "Sb", "Sb", "Rh", "Rh", "Rh", "Ga", "Ga", "Ga", "Ga", "Ga", "Ga", "Ga", "Ga", "N", "N", "N", "N", "N", "N", "N", "Ga", "Ga", "Ga", "Ga", "Ga", "Ga", "Ga", "N", "N", "N", "N", "Ga", "N", "N", "N", "N", "Ga", "Ga", "Ga", "Ga", "Ga", "Ga", "Ga", "Ga", "N", "N", "N", "N", "N", "N", "N", "N", "Ga", "Ga", "Ga", "Ga", "Ga", "Ga", "Ga", "Ga", "N", "N", "N", "N", "N", "N", "N", "N", "Ga", "Ga", "Ga", "Ga", "Ga", "Ga", "Ga", "Ga", "N", "N", "N", "N", "N", "N", "N", "N", "Ga", "Ga", "Ga", "Ga", "Ga", "Ga", "Ga", "Ga", "N", "N", "N", "N", "N", "N", "N", "N", "Ga", "Ga", "Ga", "Ga", "Ga", "Ga", "Ga", "Ga", "N", "N", "N", "N", "N", "N", "N", "N", "Ga", "Ga", "Ga", "Ga", "Ga", "Ga", "Ga", "Ga", "N", "N", "N", "N", "N", "N", "N", "N", "Ga", "Ga", "Ga", "Ga", "Ga", "Ga", "Ga", "Ga", "N", "N", "N", "N", "N", "N", "N", "N", "Ga", "Ga", "Ga", "Ga", "Ga", "Ga", "Ga", "Ga", "Rh", "Rh", "Rh", "Rh", "Rh", "Rh", "Rh", "Sb", "Sb", "Sb", "Rh", "Rh", "Rh", "Rh", "Sb", "Sb", "Sb", "Rh", "Rh", "Rh", "Rh", "Rh", "Rh", "Sb", "Sb", "Sb", "Rh", "Rh", "Rh", "Rh", "Rh", "Rh", "Sb", "Sb", "Sb", "Rh", "Rh", "Rh", "Rh", "Rh", "Rh", "Sb", "Sb", "Sb", "Rh", "Rh", "Rh", "Rh", "Rh", "Rh", "Sb", "Sb", "Sb", "Rh", "Rh", "Rh", "Rh", "Rh", "Rh"], "cartesian_positions_angstrom": [[-0.518, 2.141, -15.071], [-4.774, 9.508, -15.087], [-2.614, 5.845, -14.933], [-2.169, 11.023, -14.752], [2.096, 3.646, -14.745], [-0.029, 7.341, -14.672], [-4.265, 7.377, -13.446], [-2.115, 3.652, -13.448], [-6.408, 11.017, -13.519], [-1.684, 8.863, -13.284], [0.462, 5.145, -13.283], [-3.825, 12.512, -13.283], [0.297, 2.63, -12.667], [-3.947, 9.98, -12.676], [-1.711, 6.369, -12.398], [0.02, 0.006, -10.948], [3.118, 5.555, -10.895], [1.422, 8.179, -10.952], [-0.002, 10.961, -10.897], [-1.62, 8.03, -10.481], [-0.232, 5.621, -10.475], [1.558, 2.775, -10.573], [-3.19, 10.996, -10.578], [3.182, 3.704, -10.129], [-1.575, 11.94, -10.131], [-0.038, 9.131, -10.074], [1.515, 6.439, -10.074], [-3.198, 9.086, -10.006], [-0.102, 3.724, -10.007], [1.568, 0.899, -10.005], [0.02, 9.205, -8.12], [1.608, 6.453, -8.119], [3.196, 3.686, -8.16], [-1.583, 11.962, -8.161], [-3.202, 9.187, -8.061], [-0.018, 3.671, -8.061], [1.574, 0.903, -8.079], [-1.58, 8.297, -7.436], [0.023, 5.521, -7.435], [1.626, 8.298, -7.479], [-3.183, 11.042, -7.471], [-1.548, 6.464, -8.127], [-0.015, 11.034, -7.456], [1.598, 2.761, -7.471], [3.175, 5.508, -7.456], [4.761, 2.744, -7.469], [-4.792, 8.28, -5.509], [-3.186, 11.045, -5.517], [-3.177, 5.527, -5.518], [-1.589, 8.284, -5.494], [-1.6, 2.752, -5.509], [0.005, 5.523, -5.494], [-0.01, -0.008, -5.519], [1.598, 2.76, -5.517], [-1.597, 11.963, -4.864], [-4.786, 11.961, -4.875], [0.01, 9.202, -4.866], [-3.192, 9.203, -4.868], [1.599, 6.449, -4.866], [-1.59, 6.443, -4.862], [3.187, 3.677, -4.864], [-0.001, 3.676, -4.868], [-1.594, 11.965, -2.917], [-4.783, 11.965, -2.917], [0.0, 9.204, -2.917], [-3.188, 9.204, -2.917], [1.594, 6.443, -2.917], [-1.594, 6.443, -2.917], [3.188, 3.682, -2.917], [0.0, 3.682, -2.917], [-4.783, 8.284, -2.277], [-3.188, 11.045, -2.277], [-3.188, 5.522, -2.277], [-1.594, 8.284, -2.277], [-1.594, 2.761, -2.277], [0.0, 5.522, -2.277], [0.0, 0.0, -2.277], [1.594, 2.761, -2.277], [-4.783, 8.284, -0.32], [-3.188, 11.045, -0.32], [-3.188, 5.522, -0.32], [-1.594, 8.284, -0.32], [-1.594, 2.761, -0.32], [0.0, 5.522, -0.32], [0.0, 0.0, -0.32], [1.594, 2.761, -0.32], [-1.594, 11.965, 0.32], [-4.783, 11.965, 0.32], [0.0, 9.204, 0.32], [-3.188, 9.204, 0.32], [1.594, 6.443, 0.32], [-1.594, 6.443, 0.32], [3.188, 3.682, 0.32], [0.0, 3.682, 0.32], [-1.594, 11.965, 2.277], [-4.783, 11.965, 2.277], [0.0, 9.204, 2.277], [-3.188, 9.204, 2.277], [1.594, 6.443, 2.277], [-1.594, 6.443, 2.277], [3.188, 3.682, 2.277], [0.0, 3.682, 2.277], [-4.783, 8.284, 2.917], [-3.188, 11.045, 2.917], [-3.188, 5.522, 2.917], [-1.594, 8.284, 2.917], [-1.594, 2.761, 2.917], [0.0, 5.522, 2.917], [0.0, 0.0, 2.917], [1.594, 2.761, 2.917], [-4.775, 8.29, 4.867], [-3.185, 11.048, 4.869], [-3.18, 5.53, 4.862], [-1.587, 8.294, 4.864], [-1.584, 2.766, 4.864], [0.014, 5.528, 4.862], [0.011, 0.003, 4.863], [1.605, 2.758, 4.866], [-1.589, 11.971, 5.507], [-4.776, 11.966, 5.526], [0.01, 9.21, 5.511], [-3.18, 9.208, 5.521], [1.608, 6.452, 5.51], [-1.581, 6.45, 5.499], [3.201, 3.685, 5.503], [0.014, 3.688, 5.503], [-1.571, 6.46, 7.437], [0.03, 3.688, 7.445], [-1.592, 11.977, 7.452], [3.217, 3.681, 7.446], [0.017, 9.223, 7.459], [1.625, 6.464, 7.456], [-3.179, 9.214, 7.476], [-4.773, 11.959, 7.485], [0.022, 5.536, 8.082], [-1.572, 8.288, 8.103], [-1.564, 2.764, 8.078], [1.623, 2.771, 8.093], [-3.158, 5.551, 8.099], [-0.005, 11.06, 8.101], [-1.591, 13.802, 8.135], [-3.167, 11.052, 8.121], [0.047, 5.548, 10.012], [-1.554, 8.288, 10.047], [1.657, 2.778, 10.034], [-1.541, 2.749, 10.015], [-3.13, 5.581, 10.046], [-0.052, 11.082, 10.051], [-1.612, 13.772, 10.113], [-3.139, 11.06, 10.082], [1.656, 6.481, 10.592], [1.602, 0.918, 10.625], [-3.192, 9.189, 10.622], [0.035, 9.234, 10.665], [0.052, 3.685, 10.64], [3.207, 3.718, 10.758], [-1.521, 6.469, 10.759], [-1.599, 11.966, 10.846], [1.512, 0.962, 12.519], [-3.244, 8.987, 12.515], [1.764, 6.537, 12.494], [-0.02, 9.293, 12.596], [0.105, 3.804, 12.558], [-1.139, 6.364, 12.726], [3.13, 3.815, 12.787], [-1.832, 11.888, 13.108], [-1.79, 9.577, 14.198], [0.395, 7.582, 14.218], [1.369, 4.933, 14.227], [2.518, 2.041, 14.316], [-1.52, 4.43, 14.23], [0.195, 0.313, 14.376], [-4.081, 7.898, 14.54], [-4.055, 10.385, 15.46], [0.268, 2.917, 15.502], [-1.839, 6.858, 15.444], [-1.798, 11.754, 15.852], [-0.302, 5.206, 16.742], [-2.581, 8.855, 16.925], [1.677, 1.327, 16.971], [1.916, 6.431, 16.649], [-0.257, 9.986, 17.046], [3.796, 2.81, 17.121], [-5.067, 9.793, 18.042], [-0.862, 2.504, 17.834], [-2.865, 6.019, 17.781], [-2.651, 11.192, 18.644], [1.63, 3.835, 18.602], [-0.477, 7.553, 18.556], [1.491, 1.327, 19.533], [-0.614, 5.02, 19.358], [-2.73, 8.664, 19.493], [4.06, 2.781, 19.755], [1.941, 6.472, 19.579], [-0.188, 10.166, 19.702], [-4.391, 10.17, 20.878], [-0.18, 2.857, 20.826], [-2.267, 6.462, 20.807], [-1.817, 11.66, 21.18], [2.423, 4.338, 21.137], [0.33, 7.97, 21.098], [2.319, 1.818, 21.957], [0.198, 5.485, 21.872], [-1.886, 9.129, 21.924], [-0.063, 0.415, 22.715], [-2.185, 4.08, 22.665], [-4.315, 7.791, 22.694], [-4.214, 10.308, 23.499], [0.047, 2.918, 23.469], [-2.078, 6.609, 23.436], [-2.015, 11.574, 23.808], [2.25, 4.19, 23.784], [0.136, 7.89, 23.748], [1.696, 1.439, 24.921], [-0.413, 5.122, 24.82], [-2.533, 8.793, 24.844], [3.914, 2.717, 25.212], [1.789, 6.388, 25.156], [-0.337, 10.073, 25.168], [-4.991, 9.835, 26.014], [-0.752, 2.488, 26.004], [-2.865, 6.152, 25.974], [-2.628, 11.234, 26.749], [1.643, 3.835, 26.746], [-0.49, 7.538, 26.706]]}}, {"contact_face": "(011)", "contact_strains_percent": [6.3, -4.8], "area_angstrom2": 52.8, "formula": "Ga60N53Rh32Sb16", "electron_barrier_eV": 0.78, "hole_barrier_eV": 2.37, "interface_energy_J_per_m2": 1.22, "rough_electron_barrier_at_the_opposite_face_eV": 1.24, "k_mesh": [6, 4, 1], "largest_force_eV_per_angstrom": 0.085, "relaxation_settled": true, "thickest_mixed_layer_angstrom": 0.0, "contact_atoms": 48, "contact_atoms_over_3.6_angstrom_from_the_semiconductors": 32, "structure_from_the_learned_potential": {"lattice_angstrom": [[4.783, 2.761, 0.0], [-4.783, 8.284, 0.0], [-1.986, 3.481, 40.642]], "species": ["Rh", "Rh", "Rh", "Rh", "Rh", "Rh", "Sb", "Sb", "Sb", "Sb", "Rh", "Rh", "Ga", "Ga", "Ga", "Ga", "Ga", "Ga", "N", "N", "N", "N", "N", "Ga", "Ga", "Ga", "Ga", "Ga", "N", "N", "N", "Ga", "N", "N", "N", "Ga", "Ga", "Ga", "Ga", "Ga", "Ga", "N", "N", "N", "N", "N", "N", "Ga", "Ga", "Ga", "Ga", "Ga", "Ga", "N", "N", "N", "N", "N", "N", "Ga", "Ga", "Ga", "Ga", "Ga", "Ga", "N", "N", "N", "N", "N", "N", "Ga", "Ga", "Ga", "Ga", "Ga", "Ga", "N", "N", "N", "N", "N", "N", "Ga", "Ga", "Ga", "Ga", "Ga", "Ga", "N", "N", "N", "N", "N", "N", "Ga", "Ga", "Ga", "Ga", "Ga", "Ga", "N", "N", "N", "N", "N", "N", "Ga", "Ga", "Ga", "Ga", "Ga", "Ga", "N", "N", "N", "N", "N", "N", "Ga", "Ga", "Ga", "Ga", "Ga", "Ga", "Rh", "Rh", "Rh", "Rh", "Rh", "Rh", "Sb", "Sb", "Sb", "Sb", "Rh", "Rh", "Rh", "Rh", "Rh", "Rh", "Rh", "Rh", "Sb", "Sb", "Sb", "Sb", "Rh", "Rh", "Rh", "Rh", "Rh", "Rh", "Rh", "Rh", "Sb", "Sb", "Sb", "Sb", "Rh", "Rh"], "cartesian_positions_angstrom": [[3.413, 4.562, -15.421], [-0.98, 7.575, -15.334], [1.419, 2.434, -15.262], [-2.838, 5.443, -15.231], [-0.701, 10.242, -14.076], [0.955, 5.67, -14.12], [-3.021, 8.408, -13.852], [-1.058, 4.024, -13.875], [0.472, 8.101, -13.134], [2.228, 3.619, -13.108], [-0.087, 1.768, -12.813], [-1.54, 6.428, -12.526], [0.025, 5.543, -10.793], [4.751, 2.804, -10.763], [1.714, 8.339, -10.65], [-1.57, 8.118, -10.609], [-1.494, 2.678, -10.724], [1.531, 2.686, -10.626], [1.655, 6.426, -10.137], [0.01, 9.205, -10.087], [-3.155, 9.124, -10.029], [0.0, 3.735, -10.026], [3.147, 3.622, -9.986], [1.602, 6.432, -8.131], [0.002, 9.209, -8.104], [-0.005, 3.701, -8.07], [1.598, 0.901, -8.062], [3.182, 3.665, -8.053], [1.601, 8.276, -7.495], [-1.582, 8.276, -7.46], [-0.001, 5.542, -7.475], [-1.593, 6.45, -8.181], [3.185, 5.522, -7.468], [1.576, 2.748, -7.451], [0.002, 11.033, -7.447], [1.6, 8.282, -5.52], [-1.587, 8.278, -5.499], [3.185, 5.525, -5.506], [-0.0, 5.532, -5.508], [0.002, -0.006, -5.493], [1.588, 2.758, -5.494], [0.007, 9.198, -4.877], [-3.185, 9.199, -4.872], [1.594, 6.445, -4.879], [-1.596, 6.44, -4.877], [3.187, 3.681, -4.875], [-0.004, 3.686, -4.878], [0.0, 9.204, -2.917], [-3.188, 9.204, -2.917], [1.594, 6.443, -2.917], [-1.594, 6.443, -2.917], [3.188, 3.682, -2.917], [0.0, 3.682, -2.917], [1.594, 8.284, -2.277], [-1.594, 8.284, -2.277], [3.188, 5.522, -2.277], [0.0, 5.522, -2.277], [0.0, 0.0, -2.277], [1.594, 2.761, -2.277], [1.594, 8.284, -0.32], [-1.594, 8.284, -0.32], [3.188, 5.522, -0.32], [0.0, 5.522, -0.32], [0.0, 0.0, -0.32], [1.594, 2.761, -0.32], [0.0, 9.204, 0.32], [-3.188, 9.204, 0.32], [1.594, 6.443, 0.32], [-1.594, 6.443, 0.32], [3.188, 3.682, 0.32], [0.0, 3.682, 0.32], [0.0, 9.204, 2.277], [-3.188, 9.204, 2.277], [1.594, 6.443, 2.277], [-1.594, 6.443, 2.277], [3.188, 3.682, 2.277], [0.0, 3.682, 2.277], [1.594, 8.284, 2.917], [-1.594, 8.284, 2.917], [3.188, 5.522, 2.917], [0.0, 5.522, 2.917], [0.0, 0.0, 2.917], [1.594, 2.761, 2.917], [1.592, 8.288, 4.862], [-1.594, 8.288, 4.862], [3.191, 5.526, 4.863], [0.001, 5.526, 4.861], [0.001, 0.001, 4.863], [1.596, 2.764, 4.861], [-0.003, 9.206, 5.521], [-3.19, 9.207, 5.514], [1.594, 6.446, 5.507], [-1.595, 6.447, 5.507], [3.19, 3.683, 5.511], [0.004, 3.684, 5.511], [-1.599, 6.449, 7.444], [1.596, 6.45, 7.446], [3.194, 3.682, 7.45], [1.592, 0.924, 7.454], [0.01, 3.688, 7.451], [-0.009, 9.207, 7.466], [-1.59, 2.765, 8.087], [-0.004, 5.533, 8.097], [1.593, 8.29, 8.103], [-1.608, 8.281, 8.121], [1.603, 2.763, 8.116], [-4.78, 8.288, 8.118], [-1.575, 2.768, 10.013], [-0.008, 5.546, 10.029], [-3.189, 5.532, 10.036], [-1.639, 8.27, 10.063], [0.007, 0.012, 10.058], [1.622, 2.764, 10.058], [1.61, 6.446, 10.649], [0.018, 3.7, 10.652], [-0.027, 9.191, 10.657], [3.209, 3.709, 10.706], [-1.605, 6.429, 10.742], [1.579, 0.94, 10.765], [-0.2, 9.09, 12.552], [1.68, 6.45, 12.558], [0.069, 3.752, 12.564], [3.333, 3.792, 12.648], [-1.616, 6.331, 12.724], [1.472, 0.987, 12.76], [1.318, 8.196, 14.21], [0.257, 5.51, 14.278], [1.685, 3.078, 14.258], [-0.162, 10.73, 14.306], [-1.48, 2.987, 14.308], [-1.783, 8.207, 14.324], [0.34, 1.647, 15.87], [-1.654, 6.039, 15.902], [1.845, 5.522, 16.569], [-0.989, 9.478, 16.598], [-3.392, 7.739, 16.863], [-0.243, 4.008, 16.824], [-0.74, 7.237, 17.994], [3.663, 4.209, 17.99], [-2.758, 4.979, 18.027], [1.775, 2.123, 18.057], [1.236, 5.215, 19.191], [-0.421, 9.829, 19.221], [-0.817, 3.662, 19.364], [-2.813, 8.055, 19.39], [0.666, 7.578, 20.314], [2.618, 3.211, 20.354], [-1.434, 5.997, 20.514], [0.243, 1.475, 20.555], [-1.833, 9.076, 21.586], [2.597, 6.072, 21.571], [-3.846, 7.019, 21.777], [0.572, 4.077, 21.806], [0.156, 7.101, 22.83], [3.277, 3.401, 22.885], [-1.918, 5.513, 23.026], [0.916, 1.656, 23.062], [-0.448, 9.48, 23.995], [1.539, 5.117, 24.026], [-2.47, 7.867, 24.14], [-0.849, 3.311, 24.184]]}, "structure_relaxed_in_r2scan": {"lattice_angstrom": [[4.783, 2.761, 0.0], [-4.783, 8.284, 0.0], [-1.94, 3.569, 40.591]], "species": ["Rh", "Rh", "Rh", "Rh", "Rh", "Rh", "Sb", "Sb", "Sb", "Sb", "Rh", "Rh", "Ga", "Ga", "Ga", "Ga", "Ga", "Ga", "N", "N", "N", "N", "N", "Ga", "Ga", "Ga", "Ga", "Ga", "N", "N", "N", "Ga", "N", "N", "N", "Ga", "Ga", "Ga", "Ga", "Ga", "Ga", "N", "N", "N", "N", "N", "N", "Ga", "Ga", "Ga", "Ga", "Ga", "Ga", "N", "N", "N", "N", "N", "N", "Ga", "Ga", "Ga", "Ga", "Ga", "Ga", "N", "N", "N", "N", "N", "N", "Ga", "Ga", "Ga", "Ga", "Ga", "Ga", "N", "N", "N", "N", "N", "N", "Ga", "Ga", "Ga", "Ga", "Ga", "Ga", "N", "N", "N", "N", "N", "N", "Ga", "Ga", "Ga", "Ga", "Ga", "Ga", "N", "N", "N", "N", "N", "N", "Ga", "Ga", "Ga", "Ga", "Ga", "Ga", "N", "N", "N", "N", "N", "N", "Ga", "Ga", "Ga", "Ga", "Ga", "Ga", "Rh", "Rh", "Rh", "Rh", "Rh", "Rh", "Sb", "Sb", "Sb", "Sb", "Rh", "Rh", "Rh", "Rh", "Rh", "Rh", "Rh", "Rh", "Sb", "Sb", "Sb", "Sb", "Rh", "Rh", "Rh", "Rh", "Rh", "Rh", "Rh", "Rh", "Sb", "Sb", "Sb", "Sb", "Rh", "Rh"], "cartesian_positions_angstrom": [[3.312, 4.546, -15.4], [-0.968, 7.524, -15.344], [1.411, 2.28, -15.251], [-2.839, 5.36, -15.17], [-0.66, 10.159, -14.128], [0.934, 5.58, -13.856], [-3.04, 8.325, -13.921], [-1.072, 3.951, -13.896], [0.5, 8.121, -13.08], [2.227, 3.448, -13.114], [-0.156, 1.666, -12.825], [-1.529, 6.502, -12.541], [0.272, 5.481, -11.102], [4.78, 2.824, -10.76], [1.828, 8.418, -10.557], [-1.551, 8.131, -10.654], [-1.428, 2.696, -10.769], [1.616, 2.705, -10.601], [1.718, 6.467, -10.151], [0.033, 9.199, -10.072], [-3.127, 9.142, -10.02], [0.068, 3.764, -10.077], [3.197, 3.658, -9.952], [1.595, 6.436, -8.167], [-0.009, 9.213, -8.104], [-0.004, 3.728, -8.12], [1.597, 0.915, -8.065], [3.191, 3.685, -8.041], [1.572, 8.267, -7.464], [-1.594, 8.286, -7.447], [-0.018, 5.561, -7.499], [-1.643, 6.454, -8.191], [3.19, 5.546, -7.47], [1.571, 2.769, -7.45], [0.004, 11.042, -7.432], [1.59, 8.28, -5.518], [-1.594, 8.28, -5.504], [3.184, 5.538, -5.517], [-0.009, 5.54, -5.535], [-0.001, -0.003, -5.491], [1.581, 2.767, -5.502], [-0.0, 9.202, -4.861], [-3.188, 9.209, -4.862], [1.587, 6.443, -4.869], [-1.601, 6.442, -4.868], [3.184, 3.69, -4.87], [-0.007, 3.698, -4.871], [0.0, 9.204, -2.917], [-3.188, 9.204, -2.917], [1.594, 6.443, -2.917], [-1.594, 6.443, -2.917], [3.188, 3.682, -2.917], [0.0, 3.682, -2.917], [1.594, 8.284, -2.277], [-1.594, 8.284, -2.277], [3.188, 5.522, -2.277], [0.0, 5.522, -2.277], [0.0, 0.0, -2.277], [1.594, 2.761, -2.277], [1.594, 8.284, -0.32], [-1.594, 8.284, -0.32], [3.188, 5.522, -0.32], [0.0, 5.522, -0.32], [0.0, 0.0, -0.32], [1.594, 2.761, -0.32], [0.0, 9.204, 0.32], [-3.188, 9.204, 0.32], [1.594, 6.443, 0.32], [-1.594, 6.443, 0.32], [3.188, 3.682, 0.32], [0.0, 3.682, 0.32], [0.0, 9.204, 2.277], [-3.188, 9.204, 2.277], [1.594, 6.443, 2.277], [-1.594, 6.443, 2.277], [3.188, 3.682, 2.277], [0.0, 3.682, 2.277], [1.594, 8.284, 2.917], [-1.594, 8.284, 2.917], [3.188, 5.522, 2.917], [0.0, 5.522, 2.917], [0.0, 0.0, 2.917], [1.594, 2.761, 2.917], [1.588, 8.288, 4.87], [-1.598, 8.288, 4.87], [3.188, 5.526, 4.87], [-0.003, 5.527, 4.869], [-0.002, -0.0, 4.87], [1.592, 2.764, 4.869], [-0.006, 9.206, 5.519], [-3.192, 9.207, 5.511], [1.592, 6.448, 5.506], [-1.599, 6.447, 5.508], [3.188, 3.684, 5.505], [0.001, 3.687, 5.508], [-1.607, 6.452, 7.459], [1.59, 6.455, 7.457], [3.19, 3.683, 7.456], [1.586, 0.925, 7.465], [0.004, 3.693, 7.462], [-0.013, 9.206, 7.478], [-1.596, 2.767, 8.076], [-0.008, 5.54, 8.091], [1.587, 8.292, 8.109], [-1.614, 8.284, 8.118], [1.598, 2.767, 8.1], [-4.787, 8.287, 8.111], [-1.585, 2.766, 10.019], [-0.014, 5.556, 10.042], [-3.2, 5.532, 10.067], [-1.649, 8.275, 10.079], [-0.007, 0.006, 10.071], [1.613, 2.772, 10.058], [1.608, 6.446, 10.657], [0.008, 3.707, 10.619], [-0.04, 9.191, 10.673], [3.2, 3.708, 10.695], [-1.612, 6.435, 10.739], [1.563, 0.949, 10.736], [-0.242, 9.066, 12.595], [1.704, 6.429, 12.593], [0.047, 3.776, 12.537], [3.344, 3.774, 12.666], [-1.616, 6.363, 12.745], [1.42, 1.008, 12.738], [1.32, 8.195, 14.218], [0.252, 5.502, 14.255], [1.647, 3.124, 14.222], [-0.141, 10.715, 14.305], [-1.401, 2.967, 14.302], [-1.907, 8.222, 14.316], [0.412, 1.624, 15.872], [-1.618, 6.03, 15.898], [1.856, 5.539, 16.531], [-0.974, 9.455, 16.567], [-3.378, 7.695, 16.803], [-0.21, 3.985, 16.751], [-0.729, 7.247, 17.985], [3.646, 4.223, 17.952], [-2.689, 4.942, 18.027], [1.808, 2.026, 18.064], [1.233, 5.208, 19.161], [-0.376, 9.804, 19.2], [-0.777, 3.63, 19.329], [-2.786, 8.0, 19.373], [0.676, 7.579, 20.301], [2.645, 3.204, 20.306], [-1.388, 5.975, 20.485], [0.263, 1.411, 20.487], [-1.796, 9.107, 21.568], [2.546, 6.096, 21.536], [-3.792, 6.998, 21.768], [0.589, 3.991, 21.728], [0.102, 7.11, 22.826], [3.357, 3.42, 22.838], [-1.922, 5.498, 23.0], [0.962, 1.634, 23.004], [-0.472, 9.521, 24.008], [1.545, 5.111, 23.916], [-2.433, 7.882, 24.116], [-0.821, 3.264, 24.085]]}}], "notes_on_the_results": {"known_limit": "This design's search didn't favour stoichiometric faces.", "notes": ["the chemical potentials given are in the middle of the range that the two crystals allow; the search could add or remove atoms at those, as if from a reservoir, and the interface energy includes what that gained; had the two crystals been their only source, with pure elements left over, the same cells would give about 2.0 J/m², or less if those elements reacted in turn"]}, "run_times": ["structure search with the learned potential PET-MAD, 2 runs (161 to 225 atoms): 714 to 976 s each on 16 vCPUs (AMD EPYC, Intel Xeon).", "r²SCAN relaxation in our DFT code, 2 runs (161 to 225 atoms): 291 to 613 s each on 16 vCPUs (AMD EPYC).", "r²SCAN single point in our DFT code (225 atoms): 919 s on 60 vCPUs (AMD EPYC).", "r²SCAN single point in our DFT code (161 atoms): 309 s on 16 vCPUs (AMD EPYC)."]}